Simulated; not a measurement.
{"series": "Hf0.5Zr0.5O2 with 4 La on cation sites and 2 anion vacancies, in a cell of 32 formula units, as a (001) film", "what_changes": "the strain", "about": "These values are gathered from the members' own records, and the series may have further members that aren't given here. A pair of members is compared in the methods that have both. The methods disagree on it if two put it in opposite orders, each by more than any stated margin, and it's otherwise too close to tell if one is within that margin. Signs are counted likewise. A percentage is null where the mean size is within the margin. Agreement between methods doesn't show that they're right.", "quantities": [{"quantity": "the monoclinic (P2₁/c) phase's energy over that of the polar phase in the film's named orientation, in meV per formula unit", "methods_and_checks": ["DFT, from structures that the learned potential PET-MAD proposed. Each semilocal functional has its own relaxations, and any other method is a single point on those of r²SCAN+rVV10. A film is a bulk cell, strained from its own composition's stress-free polar phase. This phase takes its lowest orientation on that plane in r²SCAN+rVV10, while the polar one that it's set against isn't turned. The other methods mostly keep that orientation, which needn't be their lowest. The nearest checks against measurements follow, for r²SCAN+rVV10. The tetragonal phase's energy over the monoclinic's at 0 K, against the heats of that change in hot HfO2 and ZrO2: 28% too high on 2 values (mark 30%); the change is 98% off. This missed our marks. Whether the dopants with which one lab found a high remanent polarisation (Y, La, Sr, Ba, Nd, Sm and Er) favour polar over monoclinic HfO2, at 6.25%, more than those with a low one (Al, Ga, In, Mg, Co and Ni): 42 of 42 pairs go the right way. This met our marks. The order within either group wasn't tested. Which way HfO2's phases move with more Y, Sr, Ba, Mg or Ce, against experiment: 5 of 6 go the right way. This met our marks. The wrong one is Mg's."], "members": [{"member": "-2%", "note": "No value, as the polar phase distorted past our own limits for counting it as that phase, or changed its variant."}, {"member": "0%", "r²SCAN": -6.7, "PBEsol": -7.1, "LDA": 7.1, "HSE06": -15.2}, {"member": "2%", "note": "Its own record lists a doubt. The cell that is listed as the polar phase is strongly distorted, and lies 31% of the way to the tetragonal phase.", "r²SCAN": -40.4, "PBEsol": -39.9, "LDA": -27.3, "HSE06": -47.8}]}, {"quantity": "the tetragonal (P4₂/nmc) phase's energy over that of the polar phase in the film's named orientation, in meV per formula unit", "methods_and_checks": ["DFT, from structures that the learned potential PET-MAD proposed. Each semilocal functional has its own relaxations, and any other method is a single point on those of r²SCAN+rVV10. A film is a bulk cell, strained from its own composition's stress-free polar phase. This phase takes its lowest orientation on that plane in r²SCAN+rVV10, while the polar one that it's set against isn't turned. The other methods mostly keep that orientation, which needn't be their lowest. The nearest checks against measurements follow, for r²SCAN+rVV10. The tetragonal phase's energy over the monoclinic's at 0 K, against the heats of that change in hot HfO2 and ZrO2: 28% too high on 2 values (mark 30%); the change is 98% off. This missed our marks. Whether the dopants with which one lab found a high remanent polarisation (Y, La, Sr, Ba, Nd, Sm and Er) favour polar over monoclinic HfO2, at 6.25%, more than those with a low one (Al, Ga, In, Mg, Co and Ni): 42 of 42 pairs go the right way. This met our marks. The order within either group wasn't tested. Which way HfO2's phases move with more Y, Sr, Ba, Mg or Ce, against experiment: 5 of 6 go the right way. This met our marks. The wrong one is Mg's."], "members": [{"member": "-2%", "note": "No value, as the polar phase distorted past our own limits for counting it as that phase, or changed its variant."}, {"member": "0%", "note": "Its own record lists a doubt. The cell that is listed as tetragonal is so only on average. It has distorted with the cell's own period, and only 24% of the Hf and Zr that could have eight bonds keep them. An undistorted tetragonal phase would lie higher.", "r²SCAN": -10.6, "PBEsol": -16.0, "LDA": -28.0, "HSE06": -14.4}, {"member": "2%", "note": "Its own record lists a doubt. The cell that is listed as the polar phase is strongly distorted, and lies 31% of the way to the tetragonal phase. The cell that is listed as tetragonal is so only on average. It has distorted with the cell's own period, and only 24% of the Hf and Zr that could have eight bonds keep them. An undistorted tetragonal phase would lie higher.", "r²SCAN+rVV10": 0.0, "r²SCAN": 3.1, "PBEsol": -0.2, "LDA": -9.5, "HSE06": 1.7}]}, {"quantity": "the best-oriented polar phase's energy over that of the polar phase in the film's named orientation, in meV per formula unit", "methods_and_checks": ["DFT, from structures that the learned potential PET-MAD proposed. Each semilocal functional has its own relaxations, and any other method is a single point on those of r²SCAN+rVV10. A film is a bulk cell, strained from its own composition's stress-free polar phase. This phase takes its lowest orientation on that plane in r²SCAN+rVV10, while the polar one that it's set against isn't turned. The other methods mostly keep that orientation, which needn't be their lowest. The nearest checks against measurements follow, for r²SCAN+rVV10. The tetragonal phase's energy over the monoclinic's at 0 K, against the heats of that change in hot HfO2 and ZrO2: 28% too high on 2 values (mark 30%); the change is 98% off. This missed our marks. Whether the dopants with which one lab found a high remanent polarisation (Y, La, Sr, Ba, Nd, Sm and Er) favour polar over monoclinic HfO2, at 6.25%, more than those with a low one (Al, Ga, In, Mg, Co and Ni): 42 of 42 pairs go the right way. This met our marks. The order within either group wasn't tested. Which way HfO2's phases move with more Y, Sr, Ba, Mg or Ce, against experiment: 5 of 6 go the right way. This met our marks. The wrong one is Mg's."], "members": [{"member": "-2%", "note": "No value, as the polar phase distorted past our own limits for counting it as that phase, or changed its variant."}, {"member": "0%", "r²SCAN+rVV10": 0.0, "r²SCAN": 0.0, "PBEsol": 0.0, "LDA": 0.0, "HSE06": 0.0}, {"member": "2%", "note": "Its own record lists a doubt. The cell that is listed as the polar phase is strongly distorted, and lies 31% of the way to the tetragonal phase. The cell that is listed as the best-oriented polar phase is strongly distorted, and lies 26% of the way to the tetragonal phase.", "r²SCAN": -11.7, "PBEsol": -11.2, "LDA": -11.7, "HSE06": -10.1}]}, {"quantity": "the polar phase's gap, in eV", "methods_and_checks": ["DFT, from structures that the learned potential PET-MAD proposed. Each semilocal functional has its own relaxations, and any other method is a single point on those of r²SCAN+rVV10. A film is a bulk cell, strained from its own composition's stress-free polar phase. The gap counts a defect's level. The nearest checks against measurements follow. The HSE06 gap, against a film of Hf0.5Zr0.5O2: 6% too high on 1 value (mark 10%). This met our marks."], "members": [{"member": "-2%", "note": "No value, as the polar phase distorted past our own limits for counting it as that phase, or changed its variant."}, {"member": "0%", "r²SCAN+rVV10": 4.19, "r²SCAN": 4.21, "PBEsol": 3.7, "LDA": 3.65, "HSE06": 5.3}, {"member": "2%", "note": "Its own record lists a doubt. The cell that is listed as the polar phase is strongly distorted, and lies 31% of the way to the tetragonal phase.", "r²SCAN+rVV10": 4.11, "r²SCAN": 4.16, "PBEsol": 3.69, "LDA": 3.63, "HSE06": 5.22}], "agreement": {"margin": 0.03, "all methods": {"on_each_member's_sign": {"agree": 2, "disagree": 0}, "on_each_pair's_order": {"agree": 0, "disagree": 0, "too_close_to_tell": 1}}, "r²SCAN against r²SCAN+rVV10": {"on_each_member's_sign": {"agree": 2, "disagree": 0}, "on_each_pair's_order": {"agree": 1, "disagree": 0}, "mean_difference": 0.035, "mean_absolute_difference_as_percent_of_the_mean_size": 0.8, "mean_absolute_difference_in_changes_between_members_as_percent_of_their_mean_size": 37.5}, "PBEsol against r²SCAN+rVV10": {"on_each_member's_sign": {"agree": 2, "disagree": 0}, "on_each_pair's_order": {"agree": 0, "disagree": 0, "too_close_to_tell": 1}, "mean_difference": -0.455, "mean_absolute_difference_as_percent_of_the_mean_size": 11.0, "mean_absolute_difference_in_changes_between_members_as_percent_of_their_mean_size": 87.5}, "LDA against r²SCAN+rVV10": {"on_each_member's_sign": {"agree": 2, "disagree": 0}, "on_each_pair's_order": {"agree": 0, "disagree": 0, "too_close_to_tell": 1}, "mean_difference": -0.51, "mean_absolute_difference_as_percent_of_the_mean_size": 12.3, "mean_absolute_difference_in_changes_between_members_as_percent_of_their_mean_size": 75.0}, "HSE06 against r²SCAN+rVV10": {"on_each_member's_sign": {"agree": 2, "disagree": 0}, "on_each_pair's_order": {"agree": 1, "disagree": 0}, "mean_difference": 1.11, "mean_absolute_difference_as_percent_of_the_mean_size": 26.7, "mean_absolute_difference_in_changes_between_members_as_percent_of_their_mean_size": 0.0}}}, {"quantity": "the barrier to uniform reversal across the cation planes, in meV per formula unit", "methods_and_checks": ["DFT, from structures that the learned potential PET-MAD proposed. Each semilocal functional has its own relaxations, and any other method is a single point on those of r²SCAN+rVV10. A film is a bulk cell, strained from its own composition's stress-free polar phase. A barrier is its top over the starting state, so it leaves out the larger climb from any lower structure on the way. Barriers have no measured values. The nearest checks against measurements follow, for r²SCAN+rVV10. The steepest slope of a uniform reversal's energy against its polarisation, on the route where it's least, against the coercive fields along c of (111) HfO2 films with Ce, Y or Zr: 7.7 times as large on 5 values (mark 50%). This missed our marks. Films switch by nuclei and moving walls."], "members": [{"member": "-2%", "note": "No value, as the polar phase distorted past our own limits for counting it as that phase, or changed its variant."}, {"member": "0%", "note": "Its own record lists a doubt. On the route across the cation planes, in r²SCAN+rVV10, r²SCAN, PBEsol and LDA, an atom ends on another site than its own, as when it fills a vacancy. That hop is part of the route's energies and of the charge that it moves.", "r²SCAN+rVV10": 177.9, "r²SCAN": 181.1, "PBEsol": 173.0, "LDA": 180.0, "HSE06": 195.5}, {"member": "2%", "note": "Its own record lists a doubt. The cell that is listed as the polar phase is strongly distorted, and lies 31% of the way to the tetragonal phase. On the route across the cation planes, in r²SCAN+rVV10, r²SCAN, PBEsol and LDA, an atom ends on another site than its own, as when it fills a vacancy. That hop is part of the route's energies and of the charge that it moves. In PBEsol the band across the cation planes settled on another way than in r²SCAN+rVV10, so its top (164.6 meV per formula unit) isn't counted as this route's barrier.", "r²SCAN": 175.6, "LDA": 165.8, "HSE06": 191.4}]}, {"quantity": "the polarisation that reverses across the cation planes, in μC/cm²", "methods_and_checks": ["DFT, from structures that the learned potential PET-MAD proposed. Each semilocal functional has its own relaxations, and any other method is a single point on those of r²SCAN+rVV10. A film is a bulk cell, strained from its own composition's stress-free polar phase. The nearest checks against measurements follow, for r²SCAN+rVV10. The polarisation by the tetragonal route, against spontaneous ones inferred from Y-doped HfO2 films: 12% off on 3 values (mark 20%). This met our marks. That polarisation, against √3 times the remanent one of (111) HfO2 films with Ce, Y or Zr: 2.1 times as large on 5 values (mark 20%); the changes are 46% off; 2 of 2 go the right way. This missed our marks. A remanent value counts only the part of a film that is polar and switches."], "members": [{"member": "-2%", "note": "No value, as the polar phase distorted past our own limits for counting it as that phase, or changed its variant."}, {"member": "0%", "note": "Its own record lists a doubt. On the route across the cation planes, in r²SCAN+rVV10, r²SCAN, PBEsol and LDA, an atom ends on another site than its own, as when it fills a vacancy. That hop is part of the route's energies and of the charge that it moves.", "r²SCAN+rVV10": 73.5, "r²SCAN": 74.2, "PBEsol": 74.4, "LDA": 76.2}, {"member": "2%", "note": "Its own record lists a doubt. The cell that is listed as the polar phase is strongly distorted, and lies 31% of the way to the tetragonal phase. On the route across the cation planes, in r²SCAN+rVV10, r²SCAN, PBEsol and LDA, an atom ends on another site than its own, as when it fills a vacancy. That hop is part of the route's energies and of the charge that it moves.", "r²SCAN": 79.2, "PBEsol": 78.2, "LDA": 76.7}]}]}